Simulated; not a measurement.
{"property": "segregation of a dopant, solute or vacancy to a planar fault", "host": "Au", "host_structure": "fcc", "fault": "intrinsic stacking fault on (1 1 1)", "guest": "Fe on a site of Au", "series": ["Guests on sites of Au at the intrinsic stacking fault on (1 1 1) in fcc Au"], "definition": "A segregation energy is that of the cell with the guest at a site, less that with it at the reference, 13.1 Å from the fault's middle. A negative one means that the fault binds the guest.", "method": "r²SCAN, with plane waves and PAW, in a fixed periodic cell of 132 sites, in which the faults lie 26 Å apart and the guest 10.1 Å from its images. The learned potential PET-MAD, which knows no charge, relaxed 15 starts, with the guest or its neighbours pushed off each site. r²SCAN relaxed every atom, from each ideal site, keeping each start's symmetry. The plane waves faded out smoothly about a cutoff of 510 eV, with Gaussian smearing of 0.2 eV, and energies are taken to zero width. It was relaxed on 4×4×1 k-points, and its energy is on 6×6×2. The DFT code's search for lower electronic states ran on each final structure, on the coarser mesh, and included magnetic ones. PBEsol and RPBE repeated the main sites as single points on r²SCAN's structures, at 390 and 390 eV. The structures were scaled by 0.990 for PBEsol and 1.018 for RPBE, which brings the pure host to that functional's own volume. There is no spin–orbit coupling, and no vibration or temperature. Neighbours are listed out to 3.56 Å, or to 1.22 times the nearest one's distance if that is more.", "known_errors": "No segregation energy has been checked directly. The changes that they imply in an intrinsic fault's energy missed their check against four measured alloys of Cu and Ag, with 5 to 10% of solute: all fell, as measured, but the median error was 75% (8 mJ/m²), and the three of Cu fell too far. Wider or longer cells, or denser k-meshes, moved the energies of ten substitutional solutes in nonmagnetic elemental metals by 0.005 eV (5%) on average, and at most by 0.02. Larger cells weren't tried in compounds. A search with three times the starts and no symmetry changed one of 13 cases drawn at random, none of them an interstitial, by over 0.01 eV. That was Ni in TiN, by 0.06, which can leave its site in several directions. A metal's expansion is an estimate, corrected by the finer mesh's stress and a guessed stiffness, and can differ by 0.05 Å from its relaxed structure's.", "doubts": ["Some of these results are doubtful; see the notes after them."], "segregation_energy_on_the_site_nearest_the_fault's_middle_eV": {"r2SCAN": 0.046, "PBEsol": 0.074, "RPBE": 0.051}, "agreement": "The methods agree on the sign. They span 0.028, or 49% of their mean size.", "lowest_site_near_the_fault": {"height_ang": -5.98, "segregation_energy_eV": {"r2SCAN": 0.004, "PBEsol": 0.003, "RPBE": 0.005}}, "sites": [{"height_ang": -1.2, "segregation_energy_eV": {"r2SCAN": 0.046, "PBEsol": 0.074, "RPBE": 0.051}, "r2SCAN": {"without_the_guest": {"stacking": "hexagonal", "neighbours_ang": "6 Au at 2.916, 3 Au at 2.925, 3 Au at 2.935", "bader_charge_e": 0.0}, "neighbours_ang": "6 Au at 2.854, 6 Au at 2.888", "move_off_the_site_ang": 0.01, "bader_charge_e": 0.88, "moment_muB": 3.3}}, {"height_ang": -3.59, "segregation_energy_eV": {"r2SCAN": 0.013, "PBEsol": 0.02, "RPBE": 0.016}, "r2SCAN": {"without_the_guest": {"stacking": "cubic", "neighbours_ang": "9 Au at 2.916, 3 Au at 2.925", "bader_charge_e": 0.0}, "neighbours_ang": "3 Au at 2.851, 3 Au at 2.864, 6 Au at 2.879", "move_off_the_site_ang": 0.0, "bader_charge_e": 0.88, "moment_muB": 3.29}}, {"height_ang": -5.98, "segregation_energy_eV": {"r2SCAN": 0.004, "PBEsol": 0.003, "RPBE": 0.005}, "r2SCAN": {"without_the_guest": {"stacking": "cubic", "neighbours_ang": "12 Au at 2.917", "bader_charge_e": 0.0}, "neighbours_ang": "6 Au at 2.855, 6 Au at 2.879", "move_off_the_site_ang": 0.0, "bader_charge_e": 0.88, "moment_muB": 3.29, "segregation_on_the_coarser_mesh_eV": -0.001}}, {"height_ang": -10.74, "segregation_energy_eV": {"r2SCAN": 0.001}, "r2SCAN": {"without_the_guest": {"stacking": "cubic", "neighbours_ang": "12 Au at 2.916", "bader_charge_e": 0.0}, "neighbours_ang": "6 Au at 2.855, 6 Au at 2.879", "move_off_the_site_ang": 0.0, "bader_charge_e": 0.88, "moment_muB": 3.29, "segregation_on_the_coarser_mesh_eV": 0.0}}, {"height_ang": -13.12, "role": "the reference", "stands_at_eV": 0.0, "r2SCAN": {"without_the_guest": {"stacking": "cubic", "neighbours_ang": "12 Au at 2.916", "bader_charge_e": 0.0}, "neighbours_ang": "6 Au at 2.855, 6 Au at 2.879", "move_off_the_site_ang": 0.0, "bader_charge_e": 0.88, "moment_muB": 3.29}}], "change_in_the_fault's_energy_for_each_percent_of_those_sites_mJ_per_m2": {"about": "It's an estimate for dilute guests spread at random, with no segregation. One part sums the energies on the 6 atomic planes of Au nearest the fault, and is uncertain by about 0.7, from the reference alone. The other is from the fault's own stress, as each per cent changes the lattice by −0.067%, taken as alike along all axes.", "r2SCAN": 1.7, "its_parts": {"from_the_sites": 2.8, "from_the_lattice": -1.1}}, "relaxation_volume_at_the_reference_from_the_cell's_pressure_r2SCAN_ang3": -3.5, "clean_fault_r2SCAN": {"energy_mJ_per_m2": 30.8, "expansion_along_the_normal_ang": 0.04, "volume_for_each_site_ang3": 17.57}, "perfect_crystal_r2SCAN": {"space_group": "Fm-3m (225)", "unstrained_cell_to_which_the_indices_refer": {"a_ang": 4.124, "b_ang": 4.124, "c_ang": 4.124, "alpha": 90.0, "beta": 90.0, "gamma": 90.0}, "bulk_modulus_at_fixed_shape_and_sites_GPa": 154}, "structures_r2SCAN": {"about": "The atoms are those nearest the guest, in Å from it, with z along the fault's normal.", "cell_ang": [[8.749, -5.051, 0.0], [0.0, 10.103, 0.0], [0.0, 0.0, 26.241]], "at_a_height_of_-1.2_ang": ["Fe 0.000 0.000 0.000", "Au 1.421 2.475 -0.011", "Au 2.854 -0.007 -0.011", "Au -1.433 -2.469 -0.011", "Au 1.433 -2.469 -0.011", "Au -2.854 -0.007 -0.011", "Au -1.421 2.475 -0.011", "Au 1.436 0.829 2.363", "Au 0.000 -1.658 2.363", "Au -1.436 0.829 2.363", "Au 1.434 0.828 -2.369", "Au 0.000 -1.656 -2.369", "Au -1.434 0.828 -2.369", "Au -2.929 -1.691 2.396", "Au 2.929 -1.691 2.396", "Au 0.000 3.382 2.396", "Au -2.928 -1.690 -2.404", "Au 2.928 -1.690 -2.404", "Au 0.000 3.380 -2.404", "Au 0.000 0.000 4.786", "Au 4.368 2.522 -0.011", "Au 0.000 -5.044 -0.011", "Au -4.368 2.522 -0.011", "Au 2.909 3.364 2.383", "Au 4.368 0.837 2.383", "Au -1.459 -4.201 2.383", "Au 1.459 -4.201 2.383", "Au -4.368 0.837 2.383", "Au -2.909 3.364 2.383", "Au 2.909 3.364 -2.393"], "at_the_reference": ["Fe 0.000 0.000 0.000", "Au 1.436 0.829 -2.324", "Au -1.436 -0.829 2.324", "Au 1.436 -0.829 2.324", "Au 0.000 -1.658 -2.324", "Au 0.000 1.658 2.324", "Au -1.436 0.829 -2.324", "Au 1.439 2.493 0.000", "Au 2.879 0.000 0.000", "Au -1.439 -2.493 0.000", "Au 1.439 -2.493 0.000", "Au -2.879 0.000 0.000", "Au -1.439 2.493 0.000", "Au 2.927 1.690 2.383", "Au -2.927 -1.690 -2.383", "Au 0.000 -3.380 2.383", "Au 2.927 -1.690 -2.383", "Au -2.927 1.690 2.383", "Au 0.000 3.380 -2.383", "Au 1.454 0.840 4.737", "Au -1.454 -0.840 -4.737", "Au 0.000 -1.679 4.737", "Au 1.454 -0.840 -4.737", "Au -1.454 0.840 4.737", "Au 0.000 1.679 -4.737", "Au -4.370 -0.838 2.375", "Au 2.911 3.365 -2.375", "Au -2.911 -3.365 2.375", "Au 4.370 0.838 -2.375", "Au -1.459 -4.204 -2.375"]}, "notes_on_the_results": {"doubts": ["In r²SCAN the DFT code warned of lowered_symmetry.", "In RPBE the DFT code warned of lowered_symmetry."]}, "run_times": ["r²SCAN relaxation of the perfect crystal, in the DFT code (1 atoms): 12 s on 8 vCPUs (AMD EPYC).", "r²SCAN relaxation of a fault, with single points of it and of the perfect crystal, in the DFT code (11 atoms): 203 s on 16 vCPUs (AMD EPYC).", "a search of a guest's sites and forms on the learned potential PET-MAD (132 atoms): 48 s on 16 vCPUs (AMD EPYC).", "r²SCAN runs of the wide cell without a guest, in the DFT code, 2 runs (132 atoms): 112 to 225 s each on 16 vCPUs (AMD EPYC, Intel Xeon 6975P-C).", "r²SCAN relaxation and single point of a guest at one site, in the DFT code, 3 runs (132 atoms): 2,395 to 3,309 s each on 16 vCPUs (AMD EPYC 9755, Intel Xeon, Intel Xeon 6975P-C).", "r²SCAN relaxation and single point of a guest at one site, in the DFT code, 2 runs (132 atoms): 121 to 140 s each on one H100.", "PBEsol search for the perfect crystal's volume, in the DFT code (1 atoms): 5 s on 8 vCPUs (AMD EPYC).", "PBEsol single points on r²SCAN's structures, in the DFT code, 4 runs (132 atoms): 714 to 989 s each on 16 vCPUs (AMD EPYC, AMD EPYC 9755, Intel Xeon).", "RPBE search for the perfect crystal's volume, in the DFT code (1 atoms): 5 s on 8 vCPUs (AMD EPYC).", "RPBE single points on r²SCAN's structures, in the DFT code, 3 runs (132 atoms): 680 to 1,183 s each on 16 vCPUs (AMD EPYC, AMD EPYC 9755).", "RPBE single points on r²SCAN's structures, in the DFT code (132 atoms): 58 s on one H100."]}